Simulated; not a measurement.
{"formula": "NiCu14Sn", "space_group": "Amm2", "property": "orbital make-up of the electronic states", "method": {"name": "r²SCAN, with Löwdin's projections of the states", "program": "our DFT code", "known_error": "In our tests on 61 crystals, our DFT code and VASP agreed within 0.05 eV on a centre and 1 point on a share nine times in ten, but another choice of orbitals often changes a share by 10 to 60% of itself, and typically moves a centre by 0.1 eV, or by 0.3 for an early metal's d and 0.7 for a metal's p."}, "notes": ["Our DFT code projects the states on free atoms' orbitals, made orthogonal by Löwdin's method, and our own script averages over energy, so counts and shares are approximate.", "A shell's centre is the mean energy of the middle 80% of its filled states, over all its element's atoms, and its marks are the means around their 10% and 90% points. Its count includes its share of the bonds, so a formally empty shell has one too.", "Energies are from the Fermi level, and states are counted down to −12 eV, or −17 for Sn 5s and Sn 5p. A shell may have gaps between its marks, so its centre is a mean and needn't be a level. Weight in a distant band can pull a mark far out, and the centre too.", "Densities of states are of both spins, and are converged to about 5%, except beside narrow peaks and in dips. Those at the Fermi level are averaged over about 0.1 eV, so beside a steep edge they take in its tail.", "These states are calculated without spin–orbit coupling, which would split Sn 5p."], "caution": "Some of these results are doubtful; see the notes after them.", "structure": {"cell": {"a": 8.409, "b": 5.094, "c": 8.959}, "sites": [["Ni", "2a", 0, 0, 0], ["Cu", "2b", 0.5, 0, 0.1708], ["Cu", "2b", 0.5, 0, 0.672], ["Cu", "4c", 0.2505, 0, 0.8363], ["Cu", "4c", 0.2591, 0, 0.3315], ["Cu", "4d", 0, 0.248, 0.2488], ["Cu", "4e", 0.5, 0.2493, 0.9203], ["Cu", "8f", 0.2583, 0.2446, 0.0868], ["Sn", "2a", 0, 0, 0.4994]], "relaxed_in": "r²SCAN", "starting_structure": "a calculated one from the Alexandria database"}, "values": {"filled_shells": {"Ni 3d": {"electrons_per_atom": 9.0, "centre_eV": -1.69, "lower_mark_eV": -3.7, "upper_mark_eV": -0.8}, "Cu 3d": {"electrons_per_atom": 9.8, "centre_eV": -3.06, "lower_mark_eV": -4.6, "upper_mark_eV": -1.8}, "Sn 5s": {"electrons_per_atom": 1.5, "centre_eV": -8.71, "lower_mark_eV": -10.8, "upper_mark_eV": -1.9}, "Sn 5p": {"electrons_per_atom": 3.3, "centre_eV": -4.66, "lower_mark_eV": -7.4, "upper_mark_eV": -0.9}}, "states_at_the_fermi_level_per_eV_per_atom": 0.32, "mean_states_per_eV_per_atom_in_ranges_from_the_fermi_level": {"−1.5 to 0 eV": 0.58, "−0.3 to 0 eV": 0.32, "0 to 0.3 eV": 0.32, "0 to 1.5 eV": 0.27}, "shares_at_the_fermi_level_percent": {"Cu 3d": 27, "Ni 3d": 12, "Sn 5p": 9, "Sn 5s": 1, "the rest": 52}, "states_at_the_fermi_level_per_eV_per_atom_of_its_element": {"Ni 3d": 0.61, "Cu 3d": 0.099, "Sn 5s": 0.049, "Sn 5p": 0.44}}, "ground_state": {"method": "r²SCAN", "program": "our DFT code", "energy_above_hull_meV_per_atom": 51, "magnetic_order": "none"}, "notes_on_the_results": {"notes": ["Within 1.5 eV of the Fermi level the density of states, per eV and atom and averaged over about 0.1 eV, is highest (1.23) at the lower end of that range. Within 1.5 eV of the Fermi level it is lowest (0.24) at +1.35 eV.", "The rest of the states lies in shells that aren't named, such as most elements' outer s, or in no orbital, as between the atoms. At the Fermi level it is so large that the named shells are a poor description. Most metals' empty p shells aren't projected on, so their neighbours' counts and shares take in part of that weight."]}, "run_times": {"this_property": ["Our DFT code, r²SCAN single point with density of states (16 atoms, 320 k-points, 1,800-point k-mesh for the density of states): 3.1 min on 16 vCPUs (Intel Xeon)."]}}